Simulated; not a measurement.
{"formula": "Sr3Pt2Sb4", "space_group": "C2/m", "property": "plasma frequency and Fermi velocity", "method": {"name": "r²SCAN+rVV10", "program": "The DFT code and BoltzTraP2 26.3.1", "known_error": "In our tests on 28 metals, its plasma frequencies missed the measured ones by 13% in the median and were mostly too high, most of all in the magnets Fe and FeSn, at 1.7 and 2.6 times the measured."}, "notes": ["BoltzTraP2 interpolated the bands from 1842 irreducible k-points. The sums over the Fermi surface are at 300 K, without spin–orbit coupling. The plasma frequency is Drude's, unscreened. All electrons are taken to have one mean free path λ, which isn't calculated. Correlations that make electrons heavier are left out."], "values": {"plasma_frequency_eV": 2.52, "rms_fermi_velocity_1e5_m_per_s": 4.27, "resistivity_times_mean_free_path_1e-16_ohm_m2": 35.5, "lowest_plasma_frequency_eV": 1.98, "highest_plasma_frequency_eV": 3.09, "resistivity_times_mean_free_path_along_best_axis_1e-16_ohm_m2": 23.7, "resistivity_times_mean_free_path_along_worst_axis_1e-16_ohm_m2": 56.7}, "structure": {"cell": {"a": 11.849, "b": 4.764, "c": 9.341, "beta": 110.99}, "sites": [["Sr", "2a", 0, 0, 0], ["Sr", "4i", 0.379, 0, 0.3183], ["Pt", "4i", 0.3269, 0, 0.6688], ["Sb", "4i", 0.1187, 0, 0.4094], ["Sb", "4i", 0.2833, 0, 0.9269]], "relaxed_in": "r²SCAN+rVV10", "starting_structure": "a calculated one from the Alexandria database"}, "ground_state": {"method": "r²SCAN+rVV10", "program": "dft", "energy_above_hull_meV_per_atom": 97, "magnetic_order": "none"}, "notes_on_the_results": {"notes": ["The plasma frequency is 3.09 eV along b, 2.36 at 8° from a and 1.98 at 8° from the normal to the ab plane, with a root mean square of 2.52. On their own k-mesh, these sums have 0.36 states per eV and atom at the Fermi level.", "The resistivity times λ is 23.7 × 10⁻¹⁶ Ω m² along b, 40.3 at 12° from a and 56.7 at 12° from the normal to the ab plane, with a harmonic mean of 35.5."]}, "run_times": {"this_property": ["r²SCAN+rVV10 single point with band energies, 8 runs (9 atoms, 192 k-points): from 16 s (bands at 104 k-points) to 36 s (bands at 921 k-points) on 16 vCPUs (AMD EPYC), summing to 3.4 min.", "BoltzTraP2, band interpolation and Boltzmann transport, 4 runs (9 atoms, 5 bands): from 3 s (104 irreducible k-points) to 16 s (1,842 irreducible k-points) on 4 vCPUs (AMD EPYC), summing to 26 s.", "Together these used 57 vCPU-minutes."]}}